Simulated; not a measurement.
{"material": "amorphous SiO₂/largely crystalline HfO₂ with an oxide layer of 75% Ga and 25% Ba", "family": "dipole layers between amorphous silica and largely crystalline hafnia", "design": {"dopant": "Ga", "codopant": "Ba", "share": 25}, "added_cations_1e14_per_cm2": {"Ba": 1.81, "Ga": 5.44}, "method": "Learned potentials made this structure. NEP89 quenched the two films, and PET-MAD relaxed them, and then, with every mass set to 25 u, melted the middle of the stack at 5000 K, held it at 3200 K for 4.5 ps, cooled it to 1400 K in 9 ps and then to 100 K, and relaxed it. r²SCAN at 500 eV (PAW, Γ point, dipole correction) then relaxed it for up to 12 steps, towards 0.12 eV/Å. Atoms tagged 0 stayed where the potentials put them, and those tagged 2 moved as one body. The undoped stacks' and crystalline oxides' values were calculated beforehand in the DFT code, with the same PAW files. A threshold shift is the vacuum step of a blank, which is the same stack with a layer of HfO₂, less this stack's.", "check_against_measurements": "This method missed its check: for six elements, differences between mean shifts were 0.32 V off, where 0.25 was allowed and predicting no change gives 0.44. That supports a large change's direction, and not its size. The other quantities are unchecked. No measured shift was compared for Ba. No measured shift was compared for Ga.", "limits": "There is no silicon channel, gate metal or fixed charge, and the layer was put at the interface by hand. The potentials have no explicit long-range electrostatics. PET-MAD's energies favour large dipoles more than r²SCAN's do, so it probably exaggerates differences between layers. The slab's free faces can set its gap. The melt's height is fixed by an assumed volume for each oxide, which the added thickness mostly repeats.", "note": "This is one small glass. Its step scatters from glass to glass by 0.6 to 1.2 V, depending on the layer, so only the mean of many is a prediction. A state's shares are as the DFT code divides it among the atoms, and another division would give other shares.", "zero_of_the_shifts": "The blank only adds HfO₂ to HfO₂, which should shift nothing, yet its vacuum step lies 0.26 ± 0.05 V from that of the stack with no layer, for an unknown cause. So the zero of these shifts is unsure by about that much, and those from the blank were mostly more negative than the measured ones.", "threshold_shift_of_all_cells_V": {"mean": -0.39, "standard_error": 0.079, "cells": 128, "mean_from_the_stack_with_no_layer": -0.126}, "r2SCAN": {"vacuum_step_hafnia_less_silica_eV": -0.452, "slab_gap_eV": 3.755, "highest_filled_state_shares": {"Si": 0.0, "O": 0.94, "Hf": 0.06, "Ga": 0.0, "Ba": 0.0}, "lowest_empty_state_shares": {"Si": 0.06, "O": 0.61, "Hf": 0.07, "Ga": 0.25, "Ba": 0.01}, "threshold_shift_V": -1.076, "largest_force_left_eV_per_angstrom": 0.084, "dopants": {"Ba": {"effective_coordination_number": 7.22, "oxygen_bond_angstrom": 2.844, "share_of_its_oxygens_on_Si": 0.56, "share_of_its_oxygens_on_Hf": 0.62}, "Ga": {"effective_coordination_number": 4.29, "oxygen_bond_angstrom": 1.868, "share_of_its_oxygens_on_Si": 0.65, "share_of_its_oxygens_on_Hf": 0.45}}, "Si_O_Si_bridges": 40, "oxygens_on_one_Si": 16, "O_O_bonds": 0}, "structure_from_the_learned_potentials": {"cell_angstrom": [10.5, 10.5, 29.0], "elements": "Si O O O O O O O O O Si O Si O O Si Si Si O O O O Si O O O O O Si O O Si O O O Si Si O O O O O O O O Si O Si O O Si Si Si O Si Si Si Si O O Si O O Si O O O Si O O Si O O O Hf Hf Hf O O Hf Hf O O O O Hf O O O Hf O O Hf O O O Hf O O Hf Hf Hf O Hf O O O O Hf O Hf O O O Hf Hf O O O O Hf O Hf O Hf O O O O Hf O O O O O O O Hf O O O O Hf Hf Ga O O O O O Ga Ba O Ga Ga Ba Ga O O O O O Ga", "tags": "1011111110001011000010010010010011111100010010001011111110001100110001112112111111112222111212121212212112212222211121222121221212221121112112221111111111111111111", "positions_angstrom": [[8.226, 5.582, 11.274], [1.604, 3.578, 8.758], [8.728, 1.707, 9.892], [3.088, 3.861, 10.919], [9.667, 5.6, 12.012], [4.943, 0.075, 11.009], [6.904, 9.68, 12.523], [7.039, 6.118, 12.269], [6.712, 1.816, 11.788], [5.848, 6.997, 9.121], [1.526, 3.075, 7.225], [8.261, 9.441, 5.494], [8.076, 2.431, 11.183], [1.726, 1.472, 7.16], [1.71, 6.558, 12.021], [9.95, 9.086, 10.693], [8.939, 3.014, 6.14], [4.393, 4.19, 7.167], [9.164, 0.213, 7.617], [5.529, 4.785, 6.109], [3.132, 1.544, 9.678], [5.599, 0.946, 6.323], [9.341, 0.075, 5.999], [9.736, 1.722, 15.708], [7.541, 5.536, 7.678], [2.897, 3.779, 6.562], [4.994, 0.676, 13.614], [0.413, 10.182, 5.738], [8.28, 0.438, 8.938], [2.784, 9.518, 10.276], [4.138, 5.215, 8.4], [7.196, 8.347, 6.126], [3.036, 7.447, 8.753], [9.884, 8.161, 12.039], [8.615, 9.584, 9.856], [10.413, 3.223, 15.823], [1.972, 8.56, 9.216], [4.217, 2.63, 15.612], [1.435, 9.415, 7.978], [3.192, 10.084, 6.089], [8.231, 4.339, 5.437], [9.186, 2.107, 12.401], [5.116, 2.912, 7.863], [6.744, 0.899, 8.652], [8.276, 6.536, 9.95], [7.1, 5.345, 6.119], [7.702, 2.66, 7.164], [7.386, 6.855, 8.622], [0.079, 10.491, 11.18], [7.171, 6.848, 5.438], [2.215, 2.848, 10.103], [4.299, 6.533, 9.323], [0.184, 1.371, 12.006], [7.918, 4.016, 10.937], [3.899, 0.127, 9.776], [0.189, 6.773, 12.51], [5.919, 0.444, 12.282], [1.708, 10.411, 6.721], [7.702, 8.119, 7.656], [9.097, 1.572, 5.348], [5.352, 8.059, 15.82], [6.64, 2.915, 15.132], [4.488, 10.1, 8.318], [6.295, 1.896, 7.461], [0.534, 8.183, 9.861], [0.812, 1.033, 13.423], [5.653, 8.899, 6.144], [4.717, 10.113, 6.709], [10.487, 3.394, 6.651], [6.201, 9.451, 15.565], [6.892, 6.609, 13.793], [4.164, 6.509, 10.913], [4.736, 6.083, 23.651], [9.222, 5.641, 19.224], [2.432, 7.716, 19.598], [6.174, 9.586, 22.125], [2.878, 2.468, 17.076], [6.395, 5.816, 19.867], [3.66, 6.115, 19.352], [0.404, 0.823, 19.344], [0.328, 5.741, 18.112], [4.443, 5.534, 16.23], [3.596, 9.181, 18.752], [4.24, 3.831, 18.177], [2.294, 6.085, 23.6], [0.924, 2.585, 22.12], [9.986, 9.585, 23.651], [5.06, 0.836, 21.834], [1.166, 6.093, 19.966], [5.214, 5.603, 18.094], [9.153, 10.389, 19.011], [10.309, 7.835, 21.837], [5.068, 4.338, 14.897], [5.061, 7.834, 21.838], [1.539, 9.654, 15.227], [10.31, 4.336, 21.835], [2.429, 9.424, 16.944], [2.294, 2.585, 23.593], [9.339, 3.952, 14.733], [8.84, 4.334, 23.228], [6.177, 2.585, 22.13], [7.575, 1.056, 19.433], [9.986, 6.084, 23.651], [5.686, 1.093, 15.567], [6.181, 9.961, 19.93], [5.06, 4.334, 21.837], [2.336, 0.833, 21.638], [9.345, 6.613, 16.632], [0.925, 6.086, 22.125], [2.294, 9.589, 23.598], [3.588, 4.332, 23.226], [7.545, 2.588, 23.607], [7.588, 4.33, 21.644], [6.294, 0.984, 17.74], [2.783, 3.966, 19.639], [7.819, 4.236, 19.533], [7.588, 0.84, 21.644], [3.364, 1.89, 19.15], [7.587, 7.835, 21.643], [4.735, 9.584, 23.649], [3.588, 0.833, 23.223], [1.109, 2.633, 20.057], [6.174, 6.084, 22.127], [5.949, 7.401, 17.175], [3.589, 7.833, 23.227], [7.545, 9.588, 23.598], [3.898, 0.504, 16.873], [2.338, 4.336, 21.639], [1.127, 9.549, 20.0], [8.839, 7.834, 23.227], [9.988, 2.583, 23.648], [10.309, 0.834, 21.833], [9.354, 9.474, 15.133], [7.017, 5.363, 14.825], [4.735, 2.582, 23.652], [6.378, 2.637, 20.023], [7.101, 4.648, 17.597], [4.654, 0.408, 18.88], [7.545, 6.086, 23.6], [1.391, 0.753, 17.593], [8.943, 2.522, 19.333], [2.337, 7.834, 21.643], [0.925, 9.585, 22.123], [8.84, 0.834, 23.228], [8.302, 5.017, 16.223], [9.875, 4.126, 17.072], [5.511, 7.348, 14.279], [1.482, 3.042, 15.696], [7.522, 0.796, 14.56], [0.972, 2.389, 11.06], [3.168, 5.352, 11.893], [3.111, 8.807, 13.141], [8.063, 7.639, 14.176], [8.302, 2.403, 14.415], [7.63, 9.506, 14.22], [7.937, 7.976, 18.99], [9.687, 7.675, 15.175], [3.78, 8.416, 15.843], [1.429, 7.662, 17.778], [4.08, 4.891, 13.375], [1.727, 4.24, 18.016], [0.383, 6.896, 14.116], [0.154, 0.28, 14.957]]}, "structure_after_r2SCAN": {"cell_angstrom": [10.5, 10.5, 29.0], "elements": "Si O O O O O O O O O Si O Si O O Si Si Si O O O O Si O O O O O Si O O Si O O O Si Si O O O O O O O O Si O Si O O Si Si Si O Si Si Si Si O O Si O O Si O O O Si O O Si O O O Hf Hf Hf O O Hf Hf O O O O Hf O O O Hf O O Hf O O O Hf O O Hf Hf Hf O Hf O O O O Hf O Hf O O O Hf Hf O O O O Hf O Hf O Hf O O O O Hf O O O O O O O Hf O O O O Hf Hf Ga O O O O O Ga Ba O Ga Ga Ba Ga O O O O O Ga", "tags": "1011111110001011000010010010010011111100010010001011111110001100110001112112111111112222111212121212212112212222211121222121221212221121112112221111111111111111111", "positions_angstrom": [[8.229, 5.605, 11.237], [1.604, 3.578, 8.758], [8.747, 1.734, 9.845], [3.135, 3.785, 10.931], [9.65, 5.572, 12.006], [4.973, 0.039, 10.973], [7.013, 9.758, 12.458], [7.066, 6.207, 12.212], [6.697, 1.844, 11.668], [5.848, 6.997, 9.121], [1.526, 3.075, 7.225], [8.261, 9.441, 5.494], [8.063, 2.476, 11.112], [1.726, 1.472, 7.16], [1.663, 6.498, 11.83], [9.935, 9.107, 10.698], [8.939, 3.014, 6.14], [4.393, 4.19, 7.167], [9.164, 0.213, 7.617], [5.529, 4.785, 6.109], [3.125, 1.518, 9.653], [5.599, 0.946, 6.323], [9.341, 0.075, 5.999], [9.825, 1.841, 15.686], [7.541, 5.536, 7.678], [2.897, 3.779, 6.562], [5.061, 0.707, 13.544], [0.413, 10.182, 5.738], [8.28, 0.438, 8.938], [2.791, 9.502, 10.278], [4.138, 5.215, 8.4], [7.196, 8.347, 6.126], [3.029, 7.452, 8.725], [9.842, 8.118, 11.982], [8.61, 9.599, 9.854], [10.532, 3.326, 15.738], [1.969, 8.562, 9.217], [4.344, 2.786, 15.477], [1.435, 9.415, 7.978], [3.192, 10.084, 6.089], [8.231, 4.339, 5.437], [9.173, 2.192, 12.337], [5.116, 2.912, 7.863], [6.744, 0.899, 8.652], [8.315, 6.557, 9.916], [7.1, 5.345, 6.119], [7.702, 2.66, 7.164], [7.386, 6.855, 8.622], [0.03, 10.495, 11.27], [7.171, 6.848, 5.438], [2.225, 2.824, 10.085], [4.294, 6.546, 9.301], [0.171, 1.429, 11.995], [7.875, 4.06, 10.873], [3.902, 0.111, 9.775], [0.194, 6.756, 12.423], [5.963, 0.464, 12.214], [1.708, 10.411, 6.721], [7.702, 8.119, 7.656], [9.097, 1.572, 5.348], [5.49, 8.185, 15.74], [6.717, 3.04, 14.865], [4.488, 10.1, 8.318], [6.295, 1.896, 7.461], [0.523, 8.227, 9.853], [0.814, 1.235, 13.42], [5.653, 8.899, 6.144], [4.717, 10.113, 6.709], [10.487, 3.394, 6.651], [6.328, 9.575, 15.486], [7.014, 6.739, 13.73], [4.142, 6.52, 10.884], [4.991, 6.245, 23.48], [9.462, 5.802, 19.096], [2.642, 7.87, 19.438], [6.43, 9.748, 21.953], [3.014, 2.62, 16.927], [6.656, 5.956, 19.719], [3.906, 6.306, 19.21], [0.55, 1.002, 19.198], [0.538, 5.896, 17.948], [4.616, 5.662, 16.131], [3.791, 9.324, 18.592], [4.452, 3.975, 18.069], [2.549, 6.247, 23.429], [1.18, 2.748, 21.948], [10.242, 9.747, 23.48], [5.315, 0.998, 21.662], [1.427, 6.2, 19.792], [5.436, 5.726, 17.99], [9.333, 10.516, 18.823], [10.564, 7.998, 21.665], [5.169, 4.492, 14.759], [5.316, 7.996, 21.666], [1.652, 9.719, 15.092], [10.565, 4.498, 21.664], [2.568, 9.58, 16.812], [2.549, 2.748, 23.421], [9.464, 4.051, 14.646], [9.096, 4.496, 23.057], [6.433, 2.747, 21.958], [7.766, 1.196, 19.241], [10.242, 6.247, 23.48], [5.804, 1.23, 15.441], [6.393, 10.128, 19.751], [5.315, 4.496, 21.666], [2.591, 0.995, 21.466], [9.52, 6.744, 16.506], [1.181, 6.248, 21.954], [2.55, 9.751, 23.426], [3.843, 4.495, 23.054], [7.8, 2.75, 23.436], [7.843, 4.493, 21.473], [6.452, 1.155, 17.564], [2.966, 4.147, 19.467], [8.089, 4.37, 19.388], [7.843, 1.002, 21.473], [3.526, 2.027, 18.957], [7.842, 7.997, 21.472], [4.99, 9.746, 23.477], [3.843, 0.995, 23.051], [1.327, 2.812, 19.881], [6.43, 6.246, 21.956], [6.131, 7.518, 17.063], [3.844, 7.996, 23.055], [7.8, 9.75, 23.426], [4.04, 0.644, 16.718], [2.593, 4.499, 21.467], [1.331, 9.731, 19.825], [9.095, 7.996, 23.056], [10.244, 2.746, 23.477], [10.564, 0.996, 21.662], [9.485, 9.597, 15.05], [7.15, 5.501, 14.756], [4.991, 2.744, 23.48], [6.632, 2.801, 19.851], [7.311, 4.744, 17.473], [4.828, 0.56, 18.714], [7.8, 6.248, 23.428], [1.52, 0.902, 17.419], [9.202, 2.624, 19.2], [2.593, 7.997, 21.471], [1.18, 9.747, 21.952], [9.096, 0.997, 23.056], [8.48, 5.16, 16.1], [10.051, 4.268, 16.975], [5.636, 7.478, 14.194], [1.594, 3.14, 15.562], [7.644, 0.908, 14.488], [0.942, 2.382, 10.977], [3.132, 5.326, 11.818], [3.249, 8.586, 13.103], [8.191, 7.758, 14.102], [8.417, 2.518, 14.3], [7.753, 9.624, 14.158], [8.149, 8.112, 18.834], [9.849, 7.816, 15.06], [3.916, 8.519, 15.762], [1.592, 7.819, 17.638], [4.039, 5.097, 13.345], [1.952, 4.42, 17.809], [0.502, 6.959, 14.002], [0.285, 0.408, 14.96]]}, "run_times": ["melt and quench of 2 cells with the learned potential PET-MAD, 64 runs (163 atoms): 2,168 to 7,586 s each on 4 vCPUs (AMD EPYC, Intel Xeon).", "r²SCAN relaxation, 128 runs (163 atoms): 116 to 710 s each on 16 vCPUs (AMD EPYC, Intel Xeon).", "HSE06 single point, 4 runs (163 atoms): 454 to 679 s each on 16 vCPUs (AMD EPYC)."]}